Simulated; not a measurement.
{"formula": "La8As3P4", "space_group": "C2/m", "property": "relaxed structure and formation energy", "method": {"name": "r²SCAN+rVV10", "program": "dft", "known_error": "On compounds with a large volume per atom in our tests, it missed measured formation enthalpies by 0.06 eV per atom and volumes by 1.7% on average. Its competing phases and elements may have used any of our builds. Put on one zero, their energies agreed within 0.13 meV per atom in nine of ten, but about one magnetic run in fifty ended in another state."}, "notes": ["A learned potential took the relaxation's first steps, and DFT finished it. No distortion of lower symmetry was looked for, except any that an order of spins or orbitals brings, so the crystal may be unstable against one.", "The hull is built from a list of measured and predicted phases of these elements, in the same method. Most of those were relaxed by a learned potential and then loosely by DFT, which in a few left the potential's cell as it was.", "The states at the Fermi level are averaged over about 0.1 eV.", "A label such as La1 counts that element's sites, in the structure's order.", "The formation energy is relative to double hcp La, grey As and black P (measured enthalpies usually start from red P or else from white P, which lies higher).", "Our list of phases has no other structure of this formula, so none was compared."], "caution": "Some of these results are doubtful; see the notes after them.", "structure": {"cell": {"a": 12.138, "b": 12.141, "c": 8.574, "beta": 134.9}, "sites": [["La", "4g", 0, 0.2517, 0], ["La", "4h", 0, 0.2566, 0.5], ["La", "4i", 0.2584, 0, 0.5043], ["La", "4i", 0.2591, 0, 0.014], ["As", "2a", 0, 0, 0], ["As", "4e", 0.25, 0.25, 0], ["P", "2b", 0, 0.5, 0], ["P", "2d", 0, 0.5, 0.5], ["P", "4f", 0.25, 0.25, 0.5]], "relaxed_in": "r²SCAN+rVV10", "before_relaxation": {"source": "a calculated one from the Alexandria database", "space_group": "C2/m", "cell": {"a": 12.156, "b": 12.16, "c": 8.581, "beta": 134.88}, "sites": [["La", "4g", 0, 0.2521, 0], ["La", "4h", 0, 0.2571, 0.5], ["La", "4i", 0.2593, 0, 0.505], ["La", "4i", 0.2598, 0, 0.0147], ["As", "2a", 0, 0, 0], ["As", "4e", 0.25, 0.25, 0], ["P", "2b", 0, 0.5, 0], ["P", "2d", 0, 0.5, 0.5], ["P", "4f", 0.25, 0.25, 0.5]]}}, "values": {"formation_energy_eV_per_atom": -1.693, "energy_above_hull_meV_per_atom": 20, "cohesive_energy_eV_per_atom": 5.51, "band_gap_eV": 0.0, "states_at_fermi_level_per_eV_per_atom": 0.39, "unenhanced_sommerfeld_coefficient_mJ_per_K2_per_mol_of_atoms": 0.93, "density_g_per_cm3": 5.42, "volume_Å3_per_atom": 29.83, "magnetic_order": "ferromagnetic", "kind_of_order_is_decided_in_this_method": false, "net_moment_μB_per_formula_unit": 1.29, "dimensions_of_bonding": 3, "is_polar": false, "nearest_neighbours_Å": {"La–P": 2.95, "La–As": 3.03}, "neighbours": {"La1": "3 P (1 at 3.01 and 2 at 3.04 Å) and 3 As (2 at 3.03 and 1 at 3.06 Å) [LaP₃As₃ octahedron]", "La2": "3 P (1 at 2.96 and 2 at 3.04 Å) and 2 As at 3.04 Å [LaP₃As₂ square pyramid]", "La3": "4 P (1 at 2.96, 1 at 3.01 and 2 at 3.04 Å) and 1 As at 3.06 Å [LaP₄As square pyramid]", "La4": "2 P at 2.95 and 3.01 Å and 3 As (2 at 3.04 and 1 at 3.06 Å) [LaP₂As₃ square pyramid]", "As1 and As2": "6 La at 3.03 to 3.06 Å", "P1 and P3": "6 La at 3.01 to 3.04 Å", "P2": "6 La (2 at 2.95 and 4 at 2.96 Å)"}, "lowest_mixture_of_other_formulas": [{"formula": "La7AsP5", "space_group": "Cmcm", "share_of_atoms": 0.693, "formation_energy_eV_per_atom": -1.694, "structure_is_from": "Alexandria"}, {"formula": "LaAs", "space_group": "Fm-3m", "share_of_atoms": 0.293, "formation_energy_eV_per_atom": -1.834, "structure_is_from": "the Materials Project"}, {"formula": "La", "share_of_atoms": 0.013}], "energy_above_that_mixture_meV_per_atom": 20}, "notes_on_the_results": {"notes": ["Through its 1 to 3 As and 2 to 4 P, each La shares edges with 8 to 12 La, and corners with 6 to 9 La (La–P/As–La 93 to 180°).", "The relaxed crystal is itself among the listed phases, one from Alexandria.", "The magnetic order is undecided, since a rougher run with opposed spins, which are slight within the atomic spheres, ended near or below parallel spins and wasn't followed up. DFT often gives a metal weak moments that the real one lacks, so this one's may not be real."]}, "run_times": {"relaxation_and_ground_state": ["The learned potential PET-MAD, first guess at the structure, which DFT may not use (15 atoms): 16 s on 4 vCPUs (AMD EPYC).", "r²SCAN+rVV10 single point, 12 runs: from 8 s (15 atoms, 5×5×5 k-mesh, light settings) to 87 s (15 atoms, 5×5×5 k-mesh, spin-polarised, light settings) on 16 vCPUs (AMD EPYC), summing to 6.3 min.", "r²SCAN+rVV10 relaxation, 2 runs (15 atoms, 96 k-points, 4 steps): 22 s and 41 s (spin-polarised) on 16 vCPUs (AMD EPYC).", "r²SCAN+rVV10 single point with band energies (15 atoms, 192 k-points, bands at 150 k-points, spin-polarised): 1.7 min on 16 vCPUs (AMD EPYC).", "Together these used 2.4 vCPU-hours."]}}